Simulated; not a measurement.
{"formula": "CuGaCr4S8", "space_group": "F-43m", "property": "magnetocrystalline anisotropy and orbital moments", "method": {"name": "r²SCAN with spin–orbit coupling, in the projected form, by second variation, without the spins' canting", "program": "dft", "known_error": "On insulators with first-row d³ or high-spin d⁵ ions in our tests, it missed the measured anisotropy by up to 0.35 meV per magnetic atom. On eight of those in the DFT code, second variation missed by up to 0.13 meV, which was half of that crystal's measured value, and gave the wrong sign for one with a tiny anisotropy. r²SCAN has no unique form for spins that can tilt. On 60 random magnets with small cells, in the DFT code but with older PAW data and coarser k-meshes, the spin–orbit part in its multicollinear form, which we trust less, differed from the projected form's by a median of 21%, and had the other sign for 6."}, "notes": ["In the calculated order, spins are parallel out to 3.42 Å, and opposed in 2/3 of the Cr–Cr pairs at 3.61 Å. The real crystal's pattern can be another.", "The anisotropy is for 0 K, and includes the dipolar energy. We haven't tested the orbital moments against measurements.", "An element's sites are numbered as they come in the structure.", "The remaining notes are on the crystal's structure and ground state.", "r²SCAN can choose the wrong magnetic order, or give one to a crystal that really has none."], "caution": "Some of these results are doubtful; see the notes after them.", "values": {"anisotropy_constant_MJ_per_m3": -0.051, "anisotropy_energy_meV_per_magnetic_atom": -0.02, "easy_plane_at_right_angles_to": "c", "direction_is_clear_of_the_known_error": false, "orbital_moments_μB": {"spins along c": {"Cr": -0.016}, "spins along a": {"Cr": -0.016}}}, "structure": {"cell": {"a": 9.942}, "sites": [["Cu", "4a", 0, 0, 0], ["Ga", "4c", 0.25, 0.25, 0.25], ["Cr", "16e", 0.6283, 0.6283, 0.6283], ["S", "16e", 0.3831, 0.3831, 0.3831], ["S", "16e", 0.8669, 0.8669, 0.8669]], "relaxed_in": "r²SCAN", "starting_structure": "a calculated one from the Materials Project"}, "ground_state": {"method": "r²SCAN", "program": "dft", "energy_above_hull_meV_per_atom": 0, "magnetic_order": "antiferromagnetic"}, "notes_on_the_results": {"notes": ["Spin–orbit coupling is added to the collinear state by second variation. In r²SCAN the spin moments within atomic spheres are Cr ±2.72, S2 ±0.07 μB. Without spin–orbit coupling, and on a rough k-mesh, the gap is about 1.0 eV.", "The spins come out lying in the plane at right angles to c. Along c they cost 0.0197 meV per magnetic atom more, so K = −0.051 MJ/m³. K is less than semilocal functionals usually miss by in an insulator, so which direction is easier isn't settled. The order has less symmetry than the crystal, and this is for the domain whose spins are reversed by the shortest step along [011] and kept by that along [110].", "In meV per magnetic atom, the energy along a less that along c is made of +0.0091 from spin–orbit coupling in second variation and −0.0288 from the dipolar fields between the atoms (without a sample's shape). Half the change in each element's spin–orbit energy is Cu −0.0002, Ga −0.0003, Cr +0.0097, S −0.0001. That splits what two elements cause together equally between them, and would add up to the first part if second order were exact.", "Orbital moments are means over a site's atoms, projected on orthogonalised (Löwdin) atomic orbitals, in second variation, and positive where parallel to the atom's spin.", "The dipolar part is summed over the spin density of the run without spin–orbit coupling. It leaves out each atom's field on itself, taking an atom to be all the points that lie nearest to it.", "In its projected form, r²SCAN sees the spin density only along the direction that is being tested, so a tilt of the spins away from that direction has no exchange field. Symmetry lets the spins cant when they lie along some of these directions. The projected form leaves out the energy of that canting, which can exceed the whole anisotropy, and reverse its sign. Second variation in the multicollinear form, which includes canting but can also give an ion a false anisotropy, above all one of spin ½, would make the whole energy along a less that along c −0.0214 meV per magnetic atom, in place of −0.0197.", "The finest k-mesh has 256 points, with a smearing of 0.05 eV. The directions are compared by their free energies at that smearing. The PAW data and the cutoff, of 528 eV, are the defaults of the DFT code.", "The remaining notes are on the crystal's structure and ground state.", "Without a U, the gap in r²SCAN of a compound with moments on an open d shell can be several times too narrow."]}, "run_times": {"this_property": ["r²SCAN single point (28 atoms, 32 k-points, spin-polarised): 26 s on 8 vCPUs (Intel Xeon).", "NumPy and SciPy, dipolar sum over the spin density: 25 s on 8 vCPUs (Intel Xeon).", "r²SCAN single point with force-theorem magnetic anisotropy, continued from the converged state, 3 runs (28 atoms, 32 k-points, spin-polarised): from 81 s to 5.0 min (256-point k-mesh for the non-self-consistent bands) on 8 vCPUs (Intel Xeon), summing to 11 min.", "Together these used 93 vCPU-minutes."]}}